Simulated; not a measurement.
{"formula": "GeTe2", "space_group": "Ibam", "property": "electric field gradients and quadrupole couplings", "method": {"name": "r²SCAN+rVV10", "program": "dft", "known_error": "In our tests on 74 crystals, 83 quadrupole couplings of various elements lay typically 10% from the measured ones, and within 25% four times in five, though small ones can be far off."}, "notes": ["The gradients are for atoms at rest. Vzz is the tensor's principal value of largest size. A coupling is the size of eQVzz/h, for the isotope's tabulated quadrupole moment Q (Stone, IAEA, INDC(NDS)-0833, 2021).", "Spin–orbit coupling is left out, which can move the gradients at and beside Te. In our tests it moved some heavy elements' by next to nothing, and Bi's in Bi₂Se₃ by over half."], "caution": "Some of these results are doubtful; see the notes after them.", "structure": {"cell": {"a": 6.77, "b": 9.313, "c": 6.578}, "sites": [["Ge", "4a", 0, 0, 0.25], ["Te", "8j", 0.2285, 0.1397, 0]], "relaxed_in": "r²SCAN+rVV10", "starting_structure": "a calculated one from the Open Quantum Materials Database"}, "values": {"sites": {"Ge": {"Vzz_1e21_V_per_m2": 0.88, "asymmetry": 0.55, "Vzz_axis": "along b", "isotope": "73Ge", "quadrupole_coupling_size_MHz": 4.18, "highest_NQR_line_MHz": 0.68}, "Te": {"Vzz_1e21_V_per_m2": -62.7, "asymmetry": 0.34}}}, "ground_state": {"method": "r²SCAN+rVV10", "program": "dft", "energy_above_hull_meV_per_atom": 61, "magnetic_order": "none"}, "notes_on_the_results": {"notes": ["By Löwdin's projections, Ge's p orbital along the axis of Vzz holds 0.83 electrons, and the two across it 0.80 each on average. These counts move charge from anions to cations, so they compare only between sites with like neighbours, and to about 0.03 electron. In our tests an imbalance of under 0.2 electron followed the gradient poorly.", "At Te, a coarser mesh of k-points may change the gradient by up to a quarter, or by 0.04 × 10²¹ V/m² where it is small.", "The remaining notes are on the crystal's structure and ground state.", "Another structure of this formula, one built by analogy with a form of GeSe₂, in space group I-42d, whose strongest bonds, judged by their lengths, form a three-dimensional network, lies 36 meV per atom below the crystal.", "Spin–orbit coupling takes the ground state's density of states at the Fermi level from 0.13 to 0.10 per eV per atom."]}, "run_times": {"this_property": ["r²SCAN+rVV10 single point with electric field gradients, 2 runs (6 atoms): 11 s (10×10×10 k-mesh) and 17 s (2,000 k-points) on 16 vCPUs (AMD EPYC).", "r²SCAN+rVV10 single point (6 atoms, 432 k-points): 30 s on 4 vCPUs (AMD EPYC).", "Together these used 9.5 vCPU-minutes."]}}